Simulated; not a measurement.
{"formula": "RhInGa", "space_group": "P-62m", "property": "plasma frequency and Fermi velocity", "method": {"name": "r²SCAN", "program": "The DFT code and BoltzTraP2 26.3.1", "known_error": "In our tests on 28 metals, its plasma frequencies missed the measured ones by 13% in the median and were mostly too high, most of all in the magnets Fe and FeSn, at 1.7 and 2.6 times the measured."}, "notes": ["BoltzTraP2 interpolated the bands from 4921 irreducible k-points. The sums over the Fermi surface are at 300 K, without spin–orbit coupling. The plasma frequency is Drude's, unscreened. All electrons are taken to have one mean free path λ, which isn't calculated. Correlations that make electrons heavier are left out."], "structure": {"cell": {"a": 7.055, "c": 3.533}, "sites": [["Rh", "1a", 0, 0, 0], ["Rh", "2d", "1/3", "2/3", 0.5], ["In", "3f", 0.3925, 0, 0], ["Ga", "3g", 0.735, 0, 0.5]], "relaxed_in": "r²SCAN", "starting_structure": "a calculated one from the Alexandria database"}, "values": {"plasma_frequency_eV": 4.4, "rms_fermi_velocity_1e5_m_per_s": 6.35, "resistivity_times_mean_free_path_1e-16_ohm_m2": 17.5, "lowest_plasma_frequency_eV": 3.9, "highest_plasma_frequency_eV": 4.63, "resistivity_times_mean_free_path_along_best_axis_1e-16_ohm_m2": 16.6, "resistivity_times_mean_free_path_along_worst_axis_1e-16_ohm_m2": 19.5}, "ground_state": {"method": "r²SCAN", "program": "dft", "energy_above_hull_meV_per_atom": 96, "magnetic_order": "none"}, "notes_on_the_results": {"notes": ["The plasma frequency is 4.63 eV in the ab plane and 3.90 along c, with a root mean square of 4.40. On their own k-mesh, these sums have 0.31 states per eV and atom at the Fermi level.", "The resistivity times λ is 16.6 × 10⁻¹⁶ Ω m² in the ab plane and 19.5 along c, with a harmonic mean of 17.5."]}, "run_times": {"this_property": ["r²SCAN single point with band energies (9 atoms, 396 k-points, bands at 56 k-points): 32 s on 4 vCPUs (Intel Xeon).", "r²SCAN single point with band energies, 12 runs (9 atoms, 396 k-points): from 13 s (bands at 320 k-points) to 2.6 min (bands at 1,820 k-points) on 16 vCPUs, summing to 9.5 min.", "BoltzTraP2, band interpolation and Boltzmann transport, 5 runs (9 atoms, 4 bands): from 6 s (56 irreducible k-points) to 27 s (1,820 irreducible k-points) on 4 vCPUs (AMD EPYC), summing to 56 s.", "BoltzTraP2, band interpolation and Boltzmann transport (9 atoms, 4 bands, 4,921 irreducible k-points): 2.4 min on 32 vCPUs (Intel Xeon).", "Together these used 3.9 vCPU-hours."]}}